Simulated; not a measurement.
{"formula": "Cu2ZnSiS4", "space_group": "Pmn2_1", "property": "shifts of the vibrations at Γ with pressure", "method": {"name": "harmonic modes at Γ, from force constants by perturbation theory in r²SCAN, in cells with 2% less and more volume, with the shape and atoms relaxed", "program": "The DFT code, with our own scripts for the modes and their slopes", "known_error": "In our tests on 14 insulators without moments, half of 62 measured slopes, all under 10 cm⁻¹ per GPa, were met within 0.4, and nine in ten within 1.1."}, "notes": ["A Grüneisen parameter is −d ln ν/d ln V, and a slope is that times the frequency over the bulk modulus, both at zero pressure and 0 K.", "In our tests, two codes' Grüneisen parameters differed by up to 0.15 for lines above 170 cm⁻¹, and mostly by up to 0.4 for those from 90 to 150, and none under 90 was compared. For a line near 90 cm⁻¹ that pressure softens fast, they were −5.9 and −4.4.", "Polar modes are taken at their transverse frequencies.", "The remaining notes are on the crystal's structure and ground state.", "r²SCAN puts Cu's and Ag's filled d levels too high, so such a compound's gap is typically 0.6 to 1.1 eV too narrow, and can close."], "structure": {"cell": {"a": 7.311, "b": 6.41, "c": 6.116}, "sites": [["Cu", "4b", 0.248, 0.1717, 0], ["Zn", "2a", 0, 0.3483, 0.4908], ["Si", "2a", 0, 0.6702, 0.9897], ["S", "2a", 0, 0.3553, 0.8738], ["S", "2a", 0, 0.6804, 0.3405], ["S", "4b", 0.2371, 0.8341, 0.8712]], "relaxed_in": "r²SCAN", "starting_structure": "a measured one from the Crystallography Open Database"}, "values": {"highest_mode_slope_cm-1_per_GPa": 6.4, "highest_mode_gruneisen_parameter": 1.08, "least_gruneisen_parameter_of_modes_from_50_cm-1": -0.8, "modes": [{"frequency_cm-1": 66, "symmetry": "A2", "allowed_in": "Raman", "gruneisen_parameter": -0.7, "slope_cm-1_per_GPa": -0.5, "kinetic_energy_and_motion": "Cu 79%, S 21%"}, {"frequency_cm-1": 77, "symmetry": "A1", "allowed_in": "Raman and infrared", "gruneisen_parameter": -0.1, "slope_cm-1_per_GPa": -0.1, "kinetic_energy_and_motion": "Cu 54%, Zn 25%, S 20%"}, {"frequency_cm-1": 77, "symmetry": "A2", "allowed_in": "Raman", "gruneisen_parameter": -0.8, "slope_cm-1_per_GPa": -0.7, "kinetic_energy_and_motion": "Zn 61%, S 26%"}, {"frequency_cm-1": 83, "symmetry": "B1", "allowed_in": "Raman and infrared", "gruneisen_parameter": -0.2, "slope_cm-1_per_GPa": -0.2, "kinetic_energy_and_motion": "Cu 44%, Zn 40%, S 15%"}, {"frequency_cm-1": 89, "symmetry": "A2", "allowed_in": "Raman", "gruneisen_parameter": 1.1, "slope_cm-1_per_GPa": 1.1, "kinetic_energy_and_motion": "Cu 86%"}, {"frequency_cm-1": 91, "symmetry": "B1", "allowed_in": "Raman and infrared", "gruneisen_parameter": 1.2, "slope_cm-1_per_GPa": 1.2, "kinetic_energy_and_motion": "Cu 83%"}, {"frequency_cm-1": 92, "symmetry": "B2", "allowed_in": "Raman and infrared", "gruneisen_parameter": 0.5, "slope_cm-1_per_GPa": 0.6, "kinetic_energy_and_motion": "Cu 42%, Zn 42%, S 15%"}, {"frequency_cm-1": 95, "symmetry": "A1", "allowed_in": "Raman and infrared", "gruneisen_parameter": 0.4, "slope_cm-1_per_GPa": 0.4, "kinetic_energy_and_motion": "Cu 50%, Zn 32%, S 16%"}, {"frequency_cm-1": 109, "symmetry": "A2", "allowed_in": "Raman", "gruneisen_parameter": 1.6, "slope_cm-1_per_GPa": 2.0, "kinetic_energy_and_motion": "Cu 85%"}, {"frequency_cm-1": 110, "symmetry": "B2", "allowed_in": "Raman and infrared", "gruneisen_parameter": 1.1, "slope_cm-1_per_GPa": 1.3, "kinetic_energy_and_motion": "Cu 76%, S 17%"}, {"frequency_cm-1": 119, "symmetry": "B2", "allowed_in": "Raman and infrared", "gruneisen_parameter": 0.8, "slope_cm-1_per_GPa": 1.1, "kinetic_energy_and_motion": "Zn 57%, Cu 23%, S 15%"}, {"frequency_cm-1": 121, "symmetry": "B1", "allowed_in": "Raman and infrared", "gruneisen_parameter": 1.8, "slope_cm-1_per_GPa": 2.5, "kinetic_energy_and_motion": "Cu 87%"}, {"frequency_cm-1": 123, "symmetry": "A1", "allowed_in": "Raman and infrared", "gruneisen_parameter": 1.5, "slope_cm-1_per_GPa": 2.2, "kinetic_energy_and_motion": "Cu 62%, Zn 25%"}, {"frequency_cm-1": 127, "symmetry": "A1", "allowed_in": "Raman and infrared", "gruneisen_parameter": 1.1, "slope_cm-1_per_GPa": 1.5, "kinetic_energy_and_motion": "Zn 51%, Cu 30%"}, {"frequency_cm-1": 143, "symmetry": "B2", "allowed_in": "Raman and infrared", "gruneisen_parameter": 2.1, "slope_cm-1_per_GPa": 3.5, "kinetic_energy_and_motion": "Cu 67%, Zn 29%"}, {"frequency_cm-1": 182, "symmetry": "B2", "allowed_in": "Raman and infrared", "gruneisen_parameter": 1.77, "slope_cm-1_per_GPa": 3.7, "kinetic_energy_and_motion": "S 38%, Cu 26%, Si 22%"}, {"frequency_cm-1": 194, "symmetry": "B1", "allowed_in": "Raman and infrared", "gruneisen_parameter": 1.92, "slope_cm-1_per_GPa": 4.3, "kinetic_energy_and_motion": "S 38%, Zn 26%, Cu 21%"}, {"frequency_cm-1": 195, "symmetry": "A1", "allowed_in": "Raman and infrared", "gruneisen_parameter": 1.99, "slope_cm-1_per_GPa": 4.5, "kinetic_energy_and_motion": "S 48%, Cu 25%, Si 24%; stretches Cu–S"}, {"frequency_cm-1": 200, "symmetry": "A2", "allowed_in": "Raman", "gruneisen_parameter": 1.25, "slope_cm-1_per_GPa": 2.9, "kinetic_energy_and_motion": "S 49%, Si 26%, Zn 23%"}, {"frequency_cm-1": 204, "symmetry": "A1", "allowed_in": "Raman and infrared", "gruneisen_parameter": 1.99, "slope_cm-1_per_GPa": 4.7, "kinetic_energy_and_motion": "S 37%, Cu 30%, Si 18%; stretches Cu–S"}, {"frequency_cm-1": 224, "symmetry": "B2", "allowed_in": "Raman and infrared", "gruneisen_parameter": 1.55, "slope_cm-1_per_GPa": 4.0, "kinetic_energy_and_motion": "S 47%, Si 25%, Cu 18%"}, {"frequency_cm-1": 244, "symmetry": "A2", "allowed_in": "Raman", "gruneisen_parameter": 2.38, "slope_cm-1_per_GPa": 6.7, "kinetic_energy_and_motion": "S 79%, Cu 21%; stretches Cu–S"}, {"frequency_cm-1": 268, "symmetry": "B1", "allowed_in": "Raman and infrared", "gruneisen_parameter": 1.8, "slope_cm-1_per_GPa": 5.6, "kinetic_energy_and_motion": "S 80%; stretches Cu–S"}, {"frequency_cm-1": 271, "symmetry": "A2", "allowed_in": "Raman", "gruneisen_parameter": 1.92, "slope_cm-1_per_GPa": 6.0, "kinetic_energy_and_motion": "S 87%"}, {"frequency_cm-1": 273, "symmetry": "A1", "allowed_in": "Raman and infrared", "gruneisen_parameter": 1.78, "slope_cm-1_per_GPa": 5.6, "kinetic_energy_and_motion": "S 83%; stretches Cu–S"}, {"frequency_cm-1": 277, "symmetry": "B2", "allowed_in": "Raman and infrared", "gruneisen_parameter": 1.85, "slope_cm-1_per_GPa": 5.9, "kinetic_energy_and_motion": "S 90%; stretches Cu–S"}, {"frequency_cm-1": 277, "symmetry": "B1", "allowed_in": "Raman and infrared", "gruneisen_parameter": 1.87, "slope_cm-1_per_GPa": 6.0, "kinetic_energy_and_motion": "S 92%; stretches Cu–S"}, {"frequency_cm-1": 289, "symmetry": "A2", "allowed_in": "Raman", "gruneisen_parameter": 2.05, "slope_cm-1_per_GPa": 6.8, "kinetic_energy_and_motion": "S 86%; stretches Cu–S"}, {"frequency_cm-1": 290, "symmetry": "B1", "allowed_in": "Raman and infrared", "gruneisen_parameter": 1.66, "slope_cm-1_per_GPa": 5.6, "kinetic_energy_and_motion": "S 92%; stretches Cu–S"}, {"frequency_cm-1": 304, "symmetry": "A1", "allowed_in": "Raman and infrared", "gruneisen_parameter": 1.44, "slope_cm-1_per_GPa": 5.0, "kinetic_energy_and_motion": "S 92%"}, {"frequency_cm-1": 313, "symmetry": "B2", "allowed_in": "Raman and infrared", "gruneisen_parameter": 1.29, "slope_cm-1_per_GPa": 4.7, "kinetic_energy_and_motion": "S 86%"}, {"frequency_cm-1": 314, "symmetry": "A1", "allowed_in": "Raman and infrared", "gruneisen_parameter": 1.34, "slope_cm-1_per_GPa": 4.8, "kinetic_energy_and_motion": "S 81%"}, {"frequency_cm-1": 316, "symmetry": "B1", "allowed_in": "Raman and infrared", "gruneisen_parameter": 1.75, "slope_cm-1_per_GPa": 6.4, "kinetic_energy_and_motion": "S 87%; stretches Cu–S"}, {"frequency_cm-1": 316, "symmetry": "B2", "allowed_in": "Raman and infrared", "gruneisen_parameter": 1.56, "slope_cm-1_per_GPa": 5.7, "kinetic_energy_and_motion": "S 88%"}, {"frequency_cm-1": 319, "symmetry": "A2", "allowed_in": "Raman", "gruneisen_parameter": 1.5, "slope_cm-1_per_GPa": 5.5, "kinetic_energy_and_motion": "S 91%; stretches Cu–S"}, {"frequency_cm-1": 327, "symmetry": "B2", "allowed_in": "Raman and infrared", "gruneisen_parameter": 1.28, "slope_cm-1_per_GPa": 4.8, "kinetic_energy_and_motion": "S 88%"}, {"frequency_cm-1": 331, "symmetry": "A1", "allowed_in": "Raman and infrared", "gruneisen_parameter": 1.38, "slope_cm-1_per_GPa": 5.3, "kinetic_energy_and_motion": "S 87%"}, {"frequency_cm-1": 383, "symmetry": "A1", "allowed_in": "Raman and infrared", "gruneisen_parameter": 1.12, "slope_cm-1_per_GPa": 5.0, "kinetic_energy_and_motion": "S 100%"}, {"frequency_cm-1": 385, "symmetry": "B2", "allowed_in": "Raman and infrared", "gruneisen_parameter": 1.19, "slope_cm-1_per_GPa": 5.3, "kinetic_energy_and_motion": "S 99%"}, {"frequency_cm-1": 480, "symmetry": "B1", "allowed_in": "Raman and infrared", "gruneisen_parameter": 1.19, "slope_cm-1_per_GPa": 6.6, "kinetic_energy_and_motion": "Si 61%, S 39%; stretches Si–S"}, {"frequency_cm-1": 490, "symmetry": "A2", "allowed_in": "Raman", "gruneisen_parameter": 1.12, "slope_cm-1_per_GPa": 6.4, "kinetic_energy_and_motion": "Si 61%, S 38%; stretches Si–S"}, {"frequency_cm-1": 491, "symmetry": "A1", "allowed_in": "Raman and infrared", "gruneisen_parameter": 1.18, "slope_cm-1_per_GPa": 6.7, "kinetic_energy_and_motion": "Si 59%, S 41%; stretches Si–S"}, {"frequency_cm-1": 500, "symmetry": "A1", "allowed_in": "Raman and infrared", "gruneisen_parameter": 1.15, "slope_cm-1_per_GPa": 6.6, "kinetic_energy_and_motion": "Si 61%, S 39%; stretches Si–S"}, {"frequency_cm-1": 508, "symmetry": "B2", "allowed_in": "Raman and infrared", "gruneisen_parameter": 1.12, "slope_cm-1_per_GPa": 6.6, "kinetic_energy_and_motion": "Si 62%, S 38%; stretches Si–S"}, {"frequency_cm-1": 516, "symmetry": "B2", "allowed_in": "Raman and infrared", "gruneisen_parameter": 1.08, "slope_cm-1_per_GPa": 6.4, "kinetic_energy_and_motion": "Si 62%, S 38%; stretches Si–S"}], "bulk_modulus_GPa": 87, "percent_change_of_axes_for_1_percent_of_volume": {"a": 0.36, "b": 0.36, "c": 0.28}}, "ground_state": {"method": "r²SCAN", "program": "dft", "energy_above_hull_meV_per_atom": 0, "magnetic_order": "none"}, "notes_on_the_results": {"notes": ["A separate calculation of its harmonic spectrum, by frozen waves, found no imaginary mode at its own wavevectors."]}, "run_times": {"this_property": ["r²SCAN relaxation in a fixed cell, 6 runs (16 atoms, 150 k-points): from 16 s (1 step) to 34 s (5 steps) on 16 vCPUs (AMD EPYC), summing to 2.5 min.", "r²SCAN DFPT Γ-point phonons with their ground state, 3 runs (16 atoms, 54 k-points): 46 to 48 s each on 16 vCPUs (AMD EPYC), summing to 2.3 min.", "Together these used 78 vCPU-minutes."]}}